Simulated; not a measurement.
{"formula": "Ba2BeNpS5", "space_group": "Cmc2_1", "property": "electric field gradients and quadrupole couplings", "method": {"name": "r²SCAN+rVV10", "program": "dft", "known_error": "In our tests on 74 crystals, none a known magnet or with a U, 83 quadrupole couplings lay typically 10% from the measured ones, but small ones can be far off, and in four salts with nearly degenerate d orbitals Fe's Mössbauer splittings were mostly 1.6 to 3 times too large."}, "notes": ["The gradients are for atoms at rest. Vzz is the tensor's principal value of largest size. A coupling is the size of eQVzz/h, for the isotope's tabulated quadrupole moment Q (Stone, IAEA, INDC(NDS)-0833, 2021). A site's number counts its element's sites in the structure's order.", "Spin–orbit coupling is left out, which can move the gradients at and beside Np. In our tests it moved some heavy elements' by next to nothing, and Bi's in Bi₂Se₃ by over half.", "The gradients are those of the magnetic state, whose order, uneven filling of the orbitals or slight distortion can give a site a gradient or an asymmetry that the structure's symmetry forbids. Where it makes a site's atoms differ, the largest is given. An NQR line leaves out the hyperfine field of that order, which would split it.", "The remaining notes are on the crystal's structure and ground state.", "A partly filled 5f shell has several states in r²SCAN, and a calculation can end in one that is up to 0.1 eV per atom above the lowest, with another gap and another ranking of the magnetic orders.", "The ground state's moments on neptunium are the spins alone, without the orbital moments that spin–orbit coupling brings. The real moments on neptunium, and their order, may be quite different, or they may vanish.", "r²SCAN puts the filled 5f levels of neptunium too high and the empty ones too low, so the real gap may be much wider than r²SCAN's.", "With spin–orbit coupling a gap in r²SCAN+rVV10 is usually too narrow, so it needn't be nearer the real one than the gap without.", "r²SCAN+rVV10 can choose the wrong magnetic order, or give one to a crystal that really has none."], "caution": "Some of these results are doubtful; see the notes after them.", "values": {"sites": {"Ba1": {"Vzz_1e21_V_per_m2": -9.25, "asymmetry": 0.78, "isotope": "137Ba", "quadrupole_coupling_size_MHz": 52.8, "highest_NQR_line_MHz": 29.0}, "Ba2": {"Vzz_1e21_V_per_m2": 5.56, "asymmetry": 0.11, "isotope": "137Ba", "quadrupole_coupling_size_MHz": 31.8, "highest_NQR_line_MHz": 15.9}, "Be": {"Vzz_1e21_V_per_m2": -0.43, "asymmetry": 0.18, "isotope": "9Be", "quadrupole_coupling_size_MHz": 0.552, "highest_NQR_line_MHz": 0.278}, "Np": {"Vzz_1e21_V_per_m2": null}, "S1": {"Vzz_1e21_V_per_m2": 6.0, "asymmetry": 0.24, "Vzz_axis": "along a", "isotope": "33S", "quadrupole_coupling_size_MHz": 10.1, "highest_NQR_line_MHz": 5.09}, "S2": {"Vzz_1e21_V_per_m2": -1.45, "asymmetry": 0.58, "Vzz_axis": "at 84° to its shortest bond (to Np)", "isotope": "33S", "quadrupole_coupling_size_MHz": 2.43, "highest_NQR_line_MHz": 1.28}, "S3": {"Vzz_1e21_V_per_m2": 2.44, "asymmetry": 0.33, "Vzz_axis": "at 12° to its shortest bond (to Be)", "isotope": "33S", "quadrupole_coupling_size_MHz": 4.09, "highest_NQR_line_MHz": 2.08}, "S4": {"Vzz_1e21_V_per_m2": -0.75, "asymmetry": 0.84, "Vzz_axis": "along a", "isotope": "33S", "quadrupole_coupling_size_MHz": 1.26, "highest_NQR_line_MHz": 0.7}, "S5": {"Vzz_1e21_V_per_m2": 4.09, "asymmetry": 0.49, "Vzz_axis": "towards a neighbouring Be", "isotope": "33S", "quadrupole_coupling_size_MHz": 6.86, "highest_NQR_line_MHz": 3.56}}}, "structure": {"cell": {"a": 4.067, "b": 17.366, "c": 12.924}, "sites": [["Ba", "4a", 0, 0.1152, 0], ["Ba", "4a", 0, 0.1234, 0.3526], ["Be", "4a", 0, 0.4419, 0.2763], ["Np", "4a", 0, 0.1901, 0.6643], ["S", "4a", 0, 0.0383, 0.6903], ["S", "4a", 0, 0.3028, 0.0247], ["S", "4a", 0, 0.3185, 0.3083], ["S", "4a", 0, 0.34, 0.6748], ["S", "4a", 0, 0.5001, 0.4115]], "relaxed_in": "r²SCAN+rVV10", "starting_structure": "a calculated one from the Alexandria database"}, "ground_state": {"method": "r²SCAN+rVV10", "program": "dft", "energy_above_hull_meV_per_atom": 43, "magnetic_order": "antiferromagnetic"}, "notes_on_the_results": {"notes": ["In 10²¹ V/m², Vzz comes out as +18.1 (asymmetry 0.72) at Np. That isn't given as a value, since the f shell may be partly filled, and this calculation can't be relied on for which of its orbitals are filled.", "By Löwdin's projections, S1's p orbital along the axis of Vzz holds 1.41 electrons, and the two across it 1.56 each on average; S3's p orbital along the axis of Vzz holds 1.50 electrons, and the two across it 1.54 each on average; S5's p orbital along the axis of Vzz holds 1.50 electrons, and the two across it 1.61 each on average. These counts move charge from anions to cations, so they compare only between sites with like neighbours, and to about 0.03 electron. In our tests an imbalance of under 0.2 electron followed the gradient poorly.", "Where the asymmetry is near 1, Vzz's sign and axis say little.", "The remaining notes are on the crystal's structure and ground state.", "The ground state's band edges weren't searched for again with spin–orbit coupling, so its gap with that may be too wide."]}, "run_times": {"this_property": ["r²SCAN+rVV10 single point with electric field gradients (36 atoms, 48 k-points, spin-polarised): 13 min on 16 vCPUs (Intel Xeon).", "r²SCAN+rVV10 single point (36 atoms, 48 k-points, spin-polarised): 12 min on 16 vCPUs (Intel Xeon).", "Together these used 6.8 vCPU-hours."]}}